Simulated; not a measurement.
{"formula": "MgCrP2O7", "space_group": "P-1", "property": "magnetocrystalline anisotropy and orbital moments", "method": {"name": "r²SCAN with spin–orbit coupling, in the projected form, by second variation", "program": "dft", "known_error": "Our tests hardly cover such a crystal, and so don't give its error. r²SCAN has no unique form for spins that can tilt. On 60 random magnets with small cells, in the DFT code but with older PAW data and coarser k-meshes, the spin–orbit part in its multicollinear form, which we trust less, differed from the projected form's by a median of 21%, and had the other sign for 6. In the projected form, second variation came within 10% of self-consistent runs for 56 of the 58 of those that had both."}, "notes": ["These values belong to the calculated collinear order, which may well not be the real one, and another order would have others.", "Spin–orbit coupling is added to the collinear state by second variation. In r²SCAN the spin moments within atomic spheres are Cr ±3.03 μB. This calculation leaves out the U, so its moments and gap differ from the ground state's. Without spin–orbit coupling, and on a rough k-mesh, the gap is about 2.3 eV.", "None of the insulators with first-row d³ or high-spin d⁵ ions that we set against measurement had a measured anisotropy over 0.3 meV per magnetic atom. Where the calculated one was larger, PBE and r²SCAN have differed by as much as a factor of two or three.", "The anisotropy is for 0 K, and includes the dipolar energy. We haven't tested the orbital moments against measurements.", "The remaining notes are on the crystal's structure and ground state.", "In our tests on oxides, the gap in r²SCAN with a U missed measured ones by 0.5 eV on average, and was about as often too wide as too narrow.", "r²SCAN+U can choose the wrong magnetic order, or give one to a crystal that really has none."], "caution": "Some of these results are doubtful; see the notes after them.", "values": {"anisotropy_constant_MJ_per_m3": 0.47, "anisotropy_energy_meV_per_magnetic_atom": 0.38, "easy_axis": "[−0.03 −0.49 1]", "hard_axis": "[1 −0.10 −0.19]", "direction_is_clear_of_the_known_error": null, "orbital_moments_μB": {"spins along [−0.03 −0.49 1]": {"Cr": -0.032}, "spins along [0.03 1 0.09]": {"Cr": -0.011}}}, "structure": {"cell": {"a": 6.268, "b": 6.345, "c": 7.19, "alpha": 69.78, "beta": 74.92, "gamma": 81.34}, "sites": [["Mg", "2i", 0.0658, 0.2118, 0.3077], ["Cr", "2i", 0.3218, 0.409, 0.7234], ["P", "2i", 0.1691, 0.7107, 0.2659], ["P", "2i", 0.3877, 0.8635, 0.8201], ["O", "2i", 0.0094, 0.5575, 0.2537], ["O", "2i", 0.0551, 0.8694, 0.3852], ["O", "2i", 0.2462, 0.7183, 0.7716], ["O", "2i", 0.256, 0.8755, 0.0446], ["O", "2i", 0.3743, 0.1051, 0.6884], ["O", "2i", 0.3548, 0.564, 0.3537], ["O", "2i", 0.3825, 0.2387, 0.1619]], "relaxed_in": "r²SCAN+U (U = 1 eV on Cr)", "starting_structure": "a calculated one from the Materials Project"}, "ground_state": {"method": "r²SCAN+U", "program": "dft", "energy_above_hull_meV_per_atom": 41, "magnetic_order": "antiferromagnetic"}, "notes_on_the_results": {"notes": ["In the calculated order, spins are opposed in all of the Cr–Cr pairs at 3.34 Å. The real crystal's pattern can be another.", "These values may be far off, even in sign, since it is an insulator whose Cr has 4 of one spin's d orbitals, and none of the other's, over 80% full.", "The easiest direction comes out as [−0.03 −0.49 1]. Spins along [0.03 1 0.09] cost 0.381 meV per magnetic atom more, and along [1 −0.10 −0.19], the hardest, 0.409. The barrier between the first two is K = 0.47 MJ/m³.", "In meV per magnetic atom, the energy along [0.03 1 0.09] less that along [−0.03 −0.49 1] is made of +0.41 from spin–orbit coupling in second variation and −0.03 from the dipolar fields between the atoms (without a sample's shape). Half the change in each element's spin–orbit energy is Mg +0.00, Cr +0.41, P +0.00, O +0.00. That splits what two elements cause together equally between them, and would add up to the first part if second order were exact.", "Orbital moments are means over a site's atoms, projected on orthogonalised (Löwdin) atomic orbitals, in second variation, and positive where parallel to the atom's spin.", "The dipolar part is summed over the spin density of the run without spin–orbit coupling. It leaves out each atom's field on itself, taking an atom to be all the points that lie nearest to it. With touching spheres as the atoms, it would be +0.01 meV per magnetic atom, in place of −0.03.", "In its projected form, r²SCAN sees the spin density only along the direction that is being tested, so a tilt of the spins away from that direction has no exchange field.", "The finest k-mesh has 384 points, with a smearing of 0.05 eV. The directions are compared by their free energies at that smearing. The PAW data and the cutoff, of 594 eV, are the defaults of the DFT code.", "The remaining notes are on the crystal's structure and ground state.", "Another structure of this formula, one from the Materials Project in space group P-1 too but with its atoms arranged differently, lies 30 meV per atom below the crystal."]}, "run_times": {"this_property": ["r²SCAN single point (22 atoms, 48 k-points, spin-polarised): 1.7 min on 4 vCPUs (Intel Xeon).", "NumPy and SciPy, dipolar sum over the spin density: 33 s on 4 vCPUs (Intel Xeon).", "r²SCAN single point with force-theorem magnetic anisotropy, continued from the converged state (22 atoms, 48 k-points, 384-point k-mesh for the non-self-consistent bands, spin-polarised): 22 min on 4 vCPUs (Intel Xeon).", "Together these used 97 vCPU-minutes."]}}